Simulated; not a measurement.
{"formula": "CsBiTeO6", "space_group": "P312", "property": "spin–orbit splittings at the band edges", "method": {"name": "r²SCAN with spin–orbit coupling", "program": "dft", "known_error": "In our tests on 11 semiconductors with no atom heavier than tellurium, r²SCAN's split-off energies were typically 5% under the measured ones (in Carrier and Wei, arXiv:cond-mat/0403409), while its gaps are usually too narrow, and its spin splittings have had only one test against measurement (Sakano et al., arXiv:1205.3005)."}, "notes": ["The bands, and so the gap, were made self-consistent with spin–orbit coupling, with no atom moved.", "Coordinates of k are in the reciprocal axes of the conventional cell.", "The remaining notes are on the crystal's structure and ground state.", "The gap in r²SCAN is typically 20 to 30% too narrow, by our tests."], "structure": {"cell": {"a": 5.43, "c": 6.798}, "sites": [["Cs", "1a", 0, 0, 0], ["Bi", "1d", "1/3", "2/3", 0.5], ["Te", "1f", "2/3", "1/3", 0.5], ["O", "6l", 0.3975, 0.0234, 0.6667]], "relaxed_in": "r²SCAN", "starting_structure": "a calculated one from the Alexandria database"}, "values": {"r²SCAN_gap_without_the_coupling_eV": 2.09, "r²SCAN_gap_with_the_coupling_eV": 2.11, "valence_top_at": "near k = (0.33, 0.33, 0.42)", "conduction_bottom_at": "Γ", "valence_spin_splitting_meV": 0, "conduction_spin_splitting_meV": 0, "conduction_spin_splitting_coefficient_α_eV_Å": "under 0.05"}, "ground_state": {"method": "r²SCAN", "program": "dft", "energy_above_hull_meV_per_atom": 27, "magnetic_order": "none"}, "notes_on_the_results": {"notes": ["Without the coupling, neither edge is a threefold level that lies clear of the other bands, so no split-off energy is given.", "Spins at the valence edge: the band's two branches lie within 1 meV of each other. The edge is a valley away from the k-points at which time reversal makes them meet, so it has no linear coefficient.", "Spins at the conduction edge: the band's two branches lie within 1 meV of each other. Near Γ they have no splitting that is linear in k, or one with a coefficient under 0.05 eV Å. The fit gives about 0.007, which is too small to be resolved here.", "The remaining notes are on the crystal's structure and ground state.", "The crystal lies 27 meV per atom above another structure of this formula, one from our own calculations in space group Imma."]}, "run_times": {"this_property": ["r²SCAN+SOC single point with band energies (9 atoms, 81 k-points, with a search for the band edges over many further k-points): 22 s on 16 vCPUs (Intel Xeon)."]}}